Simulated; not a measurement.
{"formula": "LaRuZn", "space_group": "P2_1/c", "property": "Bader charges", "method": {"name": "r²SCAN, with Bader's analysis of the density", "program": "our DFT code", "known_error": "In our tests on over 100 crystals, our DFT code's and VASP's mean charges of an element differed by 0.01 e in the median, and by about 0.3 e at most, in perchlorates, where our DFT code's match a calculation with all the electrons."}, "notes": ["A Bader charge is not an oxidation state: in a salt it's usually smaller, and in an alloy it also counts how the atoms share the space.", "Our own script averages the atoms' charges, and gives any maximum of the density on a bond between two like atoms of a non-metal or metalloid to those atoms.", "Electrons between the atoms, as in an electride, count as an atom's unless the density has a maximum there."], "structure": {"cell": {"a": 6.148, "b": 5.804, "c": 7.652, "beta": 111.19}, "sites": [["La", "4e", 0.1938, 0.0885, 0.3677], ["Ru", "4e", 0.19, 0.6185, 0.5602], ["Zn", "4e", 0.4064, 0.5923, 0.3221]], "relaxed_in": "r²SCAN", "starting_structure": "a calculated one from the Alexandria database"}, "values": {"mean_charges_e": {"La": 1.27, "Ru": -1.07, "Zn": -0.2}, "mean_basin_volumes_Å3": {"La": 22.7, "Ru": 22.9, "Zn": 18.1}}, "ground_state": {"method": "r²SCAN", "program": "our DFT code", "energy_above_hull_meV_per_atom": 65, "magnetic_order": "none"}, "run_times": {"this_property": ["Our DFT code, r²SCAN single point with Bader charges (12 atoms, 350 k-points): 23 s on 16 vCPUs (AMD EPYC)."]}}